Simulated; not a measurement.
{"formula": "Ag2S3", "space_group": "Fdd2", "property": "core-level binding energy in X-ray photoemission", "of": {"line": "Ag 3d5/2"}, "method": {"name": "HSE06 without the valence electrons' spin–orbit coupling, with a core electron taken out of one atom in a supercell of 30 atoms, and the valence electrons relaxed (ΔSCF)", "program": "dft", "known_error": "In our tests without moments, this calculation in HSE06 put 15 measured lines of elements past Ti too low by 0.4 to 2.8 eV, so only differences between one element's crystals should be set against measurements."}, "notes": ["The hole leaves the supercell charged. The DFT code adds 0.34 eV for its periodic images, with the electrons' permittivity of 5.8 to 8.9 that it gives in r²SCAN.", "Counted from the valence band's top, an energy tells as much of that top as of the atom's charge, and a spectrum that is counted from the Fermi level would lie higher.", "The energies are the calculation's own, with no measured line to set their scale. In the supercell, the DFT code's search for a lower state of the electrons was off. Satellites, vibrations and surfaces are left out.", "The remaining notes are on the crystal's structure and ground state.", "r²SCAN+rVV10 puts Cu's and Ag's filled d levels too high, so such a compound's gap is typically 0.6 to 1.1 eV too narrow, and can close."], "structure": {"cell": {"a": 12.162, "b": 16.744, "c": 4.385}, "sites": [["Ag", "16b", 0.049, 0.2071, 0], ["S", "8a", 0, 0, 0.3305], ["S", "16b", 0.1077, 0.0624, 0.0461]], "relaxed_in": "r²SCAN+rVV10", "starting_structure": "a calculated one from the Alexandria database"}, "values": {"binding_energy_from_the_valence_band_top_eV": 366.18, "counted_from": "the valence band's top"}, "ground_state": {"method": "r²SCAN+rVV10", "program": "dft", "energy_above_hull_meV_per_atom": 113, "magnetic_order": "none"}, "notes_on_the_results": {"notes": ["The same calculation in plain r²SCAN gives 368.80 eV. Part of that difference is the core's own, and alike in all of the element's crystals."]}, "run_times": {"this_property": ["HSE06 single point (10 atoms, 48 k-points): 25 s on 16 vCPUs (AMD EPYC).", "r²SCAN DFPT permittivity and Born charges with their ground state (10 atoms, 192 k-points, further k-points of its own for the field's response): 35 s on 16 vCPUs (AMD EPYC).", "pydefect, image-charge correction: 2 s on 4 vCPUs (Intel Xeon).", "HSE06 ΔSCF core-level binding energy from a ground state and a spin-polarised core-hole run (30 atoms, 16 k-points): 20 min on 32 vCPUs (AMD EPYC).", "r²SCAN+rVV10 single point (10 atoms, 48 k-points): 6 s on 4 vCPUs (AMD EPYC).", "r²SCAN single point (10 atoms, 48 k-points): 6 s on 4 vCPUs (AMD EPYC).", "r²SCAN ΔSCF core-level binding energy from a ground state and a spin-polarised core-hole run (30 atoms, 16 k-points): 54 s on 16 vCPUs (AMD EPYC).", "Together these used 11 vCPU-hours."]}}